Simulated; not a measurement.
{"formula": "RaYb2F8", "space_group": "C2/m", "property": "relaxed structure and formation energy", "method": {"name": "r²SCAN", "program": "our DFT code", "known_error": "On oxides and halides in our tests, it missed measured formation enthalpies by 0.07 eV per atom and volumes by 1% on average."}, "notes": ["One compound that might be among its lowest competing phases, Ra₄Yb₃F₁₇ (structure by analogy, space group P1, with 48 atoms in its primitive cell), went uncalculated, so the energy above the hull may be too low.", "A learned potential took the relaxation's first steps, and DFT finished it. No distortion of lower symmetry was looked for, except any that an order of spins or orbitals brings, so the crystal may be unstable against one.", "The values with spin–orbit coupling rest on a further run, with no atom moved and the spins started along c. All the others leave it out. In our tests on six compounds, our DFT code and VASP differed by 0.01 eV per atom on average in the coupling's effect on the formation energy.", "The hull is built from a list of measured and predicted phases of these elements, in the same method. Most of those were relaxed by a learned potential and then loosely by DFT, which in a few left the potential's cell as it was.", "A label such as F1 counts that element's sites, in the structure's order.", "The formation energy is relative to bcc Ra, fcc Yb and F₂ molecules.", "Our list of phases has no other structure of this formula, so none was compared.", "Nearly all the compounds of Ra from which the hull is built are copies of like elements' compounds, so a missing competing phase is likelier than usual.", "r²SCAN binds trivalent Yb too weakly, by about 0.6 eV for each Yb atom beyond its usual error, and divalent YbCl₂ by 0.4, in our tests against measurement. It also puts Yb's filled 4f levels too high, which narrows the gap of a compound of divalent Yb or closes it.", "Radium has no stable isotope, so this crystal is radioactive.", "Beside the open 4f shell of trivalent Ce, Eu or Yb, the gap in r²SCAN usually opens at the 4f levels, and was 4 to 8 times too narrow in our tests on five oxides.", "With spin–orbit coupling a gap in r²SCAN is usually too narrow, so it needn't be nearer the real one than the gap without.", "r²SCAN can choose the wrong magnetic order, or give one to a crystal that really has none."], "caution": "Some of these results are doubtful; see the notes after them.", "structure": {"cell": {"a": 6.926, "b": 10.541, "c": 4.273, "beta": 98.36}, "sites": [["Ra", "2a", 0, 0, 0], ["Yb", "4h", 0, 0.3254, 0.5], ["F", "4g", 0, 0.2678, 0], ["F", "4i", 0.3981, 0, 0.2339], ["F", "8j", 0.1873, 0.1433, 0.5594]], "relaxed_in": "r²SCAN", "before_relaxation": {"source": "a guess, made by putting other elements into another crystal's structure, with its cell estimated from like compounds, by learned potentials and a fit to DFT's volumes", "space_group": "C2/m", "cell": {"a": 6.956, "b": 10.581, "c": 4.284, "beta": 99.24}, "sites": [["Ra", "2a", 0, 0, 0], ["Yb", "4h", 0, 0.3245, 0.5], ["F", "4g", 0, 0.2619, 0], ["F", "4i", 0.3931, 0, 0.2268], ["F", "8j", 0.1875, 0.1409, 0.5681]]}}, "values": {"formation_energy_eV_per_atom": -4.167, "energy_above_hull_meV_per_atom": 0, "cohesive_energy_eV_per_atom": 5.31, "band_gap_eV": 1.2, "gap_is_direct": true, "least_direct_gap_eV": 1.2, "density_g_per_cm3": 7.79, "volume_Å3_per_atom": 14.03, "magnetic_order": "ferromagnetic", "kind_of_order_is_decided_in_this_method": false, "net_moment_μB_per_formula_unit": 2.0, "formation_energy_with_spin_orbit_eV_per_atom": -4.186, "band_gap_with_spin_orbit_eV": 0.9, "dimensions_of_bonding": 3, "is_polar": false, "nearest_neighbours_Å": {"Yb–F": 2.22, "Ra–F": 2.79}, "neighbours": {"Ra": "12 F at 2.79 to 2.96 Å [RaF₁₂ cuboctahedron]", "Yb": "8 F (4 at 2.22, 2 at 2.24 and 2 at 2.31 Å)", "F1": "2 Yb at 2.22 Å (148° apart) and 1 Ra at 2.82 Å", "F2": "2 Yb at 2.22 Å (112° apart) and 1 Ra at 2.79 Å", "F3": "2 Yb at 2.24 and 2.31 Å (114° apart) and 2 Ra at 2.87 and 2.96 Å"}, "shortest_distances_of_other_pairs_Å": {"Yb–Yb": 3.68}, "lowest_mixture_of_other_formulas": [{"formula": "RaYbF5", "space_group": "C2/c", "share_of_atoms": 0.636, "formation_energy_eV_per_atom": -4.144, "structure_is_by_analogy": true}, {"formula": "YbF3", "space_group": "Pnma", "share_of_atoms": 0.364, "formation_energy_eV_per_atom": -4.123, "structure_is_from": "the Materials Project"}], "energy_above_that_mixture_meV_per_atom": -30}, "notes_on_the_results": {"notes": ["The lowest orders that were compared lie within 1 meV per magnetic atom of each other, so in this method the crystal would order only below about 10 K, if at all, unless other pairs of spins couple more strongly.", "Through its 12 F, Ra shares faces with 2 Ra and 4 Yb, edges with 4 Yb, and corners with 4 Yb. Through its 8 F, Yb shares faces with 2 Ra, edges with 2 Ra and 3 Yb, and corners with 2 Ra and 2 Yb.", "The relaxed crystal is itself among the listed phases, one built by analogy with a form of BaTm₂F₈.", "The magnetic order is undecided, since the lowest states are too close to rank with confidence.", "The band gap is direct, at Γ. Both edges of the gap belong to the minority spin. The conduction bands are as low at a point near k = (0.28, 0, 0.15), to within 0.01 eV. Here k is in the reciprocal axes of the conventional cell."]}, "run_times": {"relaxation_and_ground_state": ["The learned potential PET-MAD, first guess at the structure, which DFT may not use (11 atoms): 9 s on 4 vCPUs (AMD EPYC).", "Our DFT code, r²SCAN single point, 14 runs: from 32 s (11 atoms, 45 k-points, light settings) to 89 s (11 atoms, 72 k-points, spin-polarised) on 4 vCPUs (Intel Xeon), summing to 14 min.", "Our DFT code, r²SCAN single point, 6 runs (spin-polarised): from 11 s (22 atoms, 24 k-points, light settings) to 2.5 min (11 atoms, 288 k-points) on 16 vCPUs, summing to 5.1 min.", "Our DFT code, r²SCAN relaxation (11 atoms, 72 k-points, spin-polarised, 9 steps): 2.0 min on 16 vCPUs (Intel Xeon).", "Our DFT code, r²SCAN single point with band energies, 2 runs (11 atoms, 288 k-points, spin-polarised): 38 s (bands at 130 k-points) and 1.8 min (bands at 15 k-points) on 16 vCPUs.", "Our DFT code, r²SCAN single point with band energies (11 atoms, 45 k-points, bands at 18 k-points, spin-polarised): 78 s on 4 vCPUs (Intel Xeon).", "Our DFT code, r²SCAN+SOC single point with band energies, 2 runs (11 atoms, 45 k-points): 60 s (bands at 18 k-points) and 2.5 min (with a search for the band edges over many further k-points) on 16 vCPUs (AMD EPYC).", "Together these used 4.5 vCPU-hours."]}}